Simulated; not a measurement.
{"formula": "Mn2CoIr9", "space_group": "P4/mmm", "property": "relaxed structure and formation energy", "method": {"name": "r²SCAN", "program": "dft", "known_error": "On magnetic metals in our tests, it missed measured formation enthalpies by 0.08 eV per atom and volumes by 2% on average. Its competing phases and elements may have used any of our builds. Put on one zero, their energies agreed within 0.13 meV per atom in nine of ten, but about one magnetic run in fifty ended in another state."}, "notes": ["A learned potential took the relaxation's first steps, and DFT finished it. No distortion of lower symmetry was looked for, except any that an order of spins or orbitals brings, so the crystal may be unstable against one.", "The values with spin–orbit coupling rest on a further run, with no atom moved and the spins started along c. All the others leave it out.", "The hull is built from a list of measured and predicted phases of these elements, in the same method. Most of those were relaxed by a learned potential and then loosely by DFT, which in a few left the potential's cell as it was.", "In our tests the cohesive energies of 22 transition metals missed by 0.4 eV per atom on average, and a compound carries its elements' errors in proportion.", "The states at the Fermi level are averaged over about 0.1 eV.", "A label such as Ir1 counts that element's sites, in the structure's order.", "The formation energy is relative to antiferromagnetic δ-Mn (lower in r²SCAN than its usual form), ferromagnetic fcc Co (lower in r²SCAN than its usual form) and fcc Ir.", "Our list of phases has no other structure of this formula, so none was compared.", "r²SCAN puts the magnetic metals Cr, Fe and Co too low in energy beside many of their compounds, so one that has been made can seem unstable, most of all where that element is among its competing phases. In our tests, the formation energies of CoSb, Co₂P, Zr₂Co, HfCo₂, FeGe, FeSi and Cr₃Si lay about 0.1 to 0.2 eV per atom above measured ones, but those of Pt's alloys with Cr or Fe (CrPt₃, FePt, FePt₃ and Fe₃Pt) lay about as far below.", "r²SCAN can give a metal moments that are too large, or that the real one lacks, and can choose the wrong order."], "structure": {"cell": {"a": 3.805, "c": 11.431}, "sites": [["Mn", "2g", 0, 0, 0.3314], ["Co", "1a", 0, 0, 0], ["Ir", "1c", 0.5, 0.5, 0], ["Ir", "2e", 0, 0.5, 0.5], ["Ir", "2h", 0.5, 0.5, 0.333], ["Ir", "4i", 0, 0.5, 0.1643]], "relaxed_in": "r²SCAN", "before_relaxation": {"source": "a calculated one from the Alexandria database", "space_group": "P4/mmm", "cell": {"a": 3.814, "c": 11.456}, "sites": [["Mn", "2g", 0, 0, 0.3321], ["Co", "1a", 0, 0, 0], ["Ir", "1c", 0.5, 0.5, 0], ["Ir", "2e", 0, 0.5, 0.5], ["Ir", "2h", 0.5, 0.5, 0.3328], ["Ir", "4i", 0, 0.5, 0.1666]]}}, "values": {"formation_energy_eV_per_atom": -0.147, "energy_above_hull_meV_per_atom": 30, "cohesive_energy_eV_per_atom": 6.42, "band_gap_eV": 0.0, "states_at_fermi_level_per_eV_per_atom": 0.84, "unenhanced_sommerfeld_coefficient_mJ_per_K2_per_mol_of_atoms": 1.97, "density_g_per_cm3": 19.05, "volume_Å3_per_atom": 13.79, "magnetic_order": "antiferromagnetic", "kind_of_order_is_decided_in_this_method": true, "net_moment_μB_per_formula_unit": 0.0, "formation_energy_with_spin_orbit_eV_per_atom": -0.155, "band_gap_with_spin_orbit_eV": 0.0, "states_at_fermi_level_with_spin_orbit_per_eV_per_atom": 0.81, "dimensions_of_bonding": 3, "is_polar": false, "nearest_neighbours_Å": {"Co–Ir": 2.67, "Ir–Ir": 2.67, "Mn–Ir": 2.69}, "neighbours": {"Mn": "12 Ir (4 at 2.69, 4 at 2.70 and 4 at 2.71 Å) [cuboctahedron]", "Co": "12 Ir (8 at 2.67 and 4 at 2.69 Å) [cuboctahedron]", "Ir1": "8 Ir at 2.67 Å and 4 Co at 2.69 Å [cuboctahedron]", "Ir2": "8 Ir (4 at 2.69 and 4 at 2.70 Å) and 4 Mn at 2.71 Å [cuboctahedron]", "Ir3": "4 Mn at 2.69 Å and 8 Ir (4 at 2.70 and 4 at 2.71 Å) [cuboctahedron]", "Ir4": "2 Co at 2.67 Å, 8 Ir (2 at 2.67, 4 at 2.69 and 2 at 2.71 Å) and 2 Mn at 2.70 Å [cuboctahedron]"}, "shortest_distances_of_other_pairs_Å": {"Mn–Co": 3.79, "Mn–Mn": 3.81, "Co–Co": 3.81}, "lowest_mixture_of_other_formulas": [{"formula": "MnIr7", "space_group": "Fm-3m", "share_of_atoms": 0.778, "formation_energy_eV_per_atom": -0.144, "structure_is_from": "Alexandria"}, {"formula": "MnIr", "space_group": "P4/mmm", "share_of_atoms": 0.139, "formation_energy_eV_per_atom": -0.471, "structure_is_by_analogy": true}, {"formula": "Co", "share_of_atoms": 0.083}], "energy_above_that_mixture_meV_per_atom": 30}, "run_times": {"relaxation_and_ground_state": ["The learned potential PET-OMat, first guess at the structure, which DFT may not use (12 atoms): 12 s on 4 vCPUs (AMD EPYC).", "r²SCAN single point, 4 runs (12 atoms, spin-polarised): from 14 s (50 k-points) to 26 s (256 k-points, light settings) on 4 vCPUs (AMD EPYC), summing to 79 s.", "r²SCAN single point, 12 runs (spin-polarised): from 13 s (24 atoms, 128 k-points, light settings) to 35 s (24 atoms, 324 k-points) on 16 vCPUs (AMD EPYC), summing to 3.6 min.", "r²SCAN relaxation, 4 runs (spin-polarised): from 19 s (12 atoms, 486 k-points, 4 steps) to 70 s (24 atoms, 324 k-points, 4 steps) on 16 vCPUs (AMD EPYC), summing to 2.4 min.", "r²SCAN single point with band energies (24 atoms, 324 k-points, bands at 77 k-points, spin-polarised): 52 s on 16 vCPUs (AMD EPYC).", "r²SCAN single point with density of states (24 atoms, 98 k-points, 784-point k-mesh for the density of states, spin-polarised): 39 s on 16 vCPUs (AMD EPYC).", "r²SCAN+SOC single point with density of states (24 atoms, 98 k-points, 784-point k-mesh for the density of states): 2.4 min on 16 vCPUs (AMD EPYC).", "Together these used 2.7 vCPU-hours."]}}